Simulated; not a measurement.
{"formula": "Ba2PdPtIn4", "space_group": "Amm2", "property": "phonon-limited electrical resistivity", "method": {"name": "Harmonic phonons and their coupling to the electrons by linear response in PBEsol, with spin–orbit coupling, and then the Boltzmann equation, whose result our own script scales to the converged plasma energy", "program": "dft", "known_error": "In our tests on 16 heavy metals it gave 0.6 to 1.3 times the measured resistivities, and typically 0.85 times."}, "notes": ["Pd and Pt are ordered here on sites with like surroundings, over which a real sample may mix them at random. The resistivity is the ordered model's. Scattering by disorder is left out, and can far outweigh the phonons', so the disordered alloy's may be many times higher.", "The mesh of phonons stands for a supercell 11 Å wide. The electrons' smearing of 0.4 eV, with which the phonons were calculated, can hide a weak charge-density wave. For the sums over the Fermi surface, the phonons and their coupling were interpolated onto a much denser mesh.", "The resistivity that is given without an axis is the inverse of the conductivity's mean over directions, the mean free path is a mean too, and the plasma energy a root mean square.", "The mean free path isn't scaled to the converged plasma energy, and its convergence with the mesh for the Fermi surface wasn't checked. With an eighth of the points on the mesh for the Fermi surface, the resistivity comes out within 1%, and the wire's differs by under 1%. The full mesh's density of states is within 3% of the converged one. The phonons' own mesh wasn't refined. At q = (0, 0, 1), q = (0, 0.5, 0.5), q = (0.5, 0, 0) and q = (0.5, 0.5, 0.5) in the reciprocal axes of the cell that is given, where a distortion would double the primitive cell, the phonons are merely interpolated, so an instability there could be missed.", "In our tests on 19 superconductors, which were without spin–orbit coupling, λ in PBEsol missed the value inferred from experiment by a factor of 1.4 on average.", "It's in PBEsol since we don't run r²SCAN's linear response with spin–orbit coupling."], "caution": "Some of these results are doubtful; see the notes after them.", "structure": {"cell": {"a": 8.077, "b": 4.546, "c": 11.853}, "sites": [["Ba", "2a", 0, 0, 0], ["Ba", "2b", 0.5, 0, 0.0973], ["Pd", "2a", 0, 0, 0.2722], ["Pt", "2b", 0.5, 0, 0.8229], ["In", "4c", 0.1933, 0, 0.7152], ["In", "4c", 0.3075, 0, 0.3804]], "relaxed_in": "r²SCAN", "starting_structure": "a calculated one from the Open Quantum Materials Database"}, "values": {"resistivity_300K_microohm_cm": 29, "resistivity_by_axis_300K_microohm_cm": {"a": 29, "b": 30, "c": 28}, "resistivity_rise_300K_percent_per_K": 0.34, "resistivity_77K_microohm_cm": 6.3, "resistivity_of_8nm_wire_along_best_of_three_axes_300K_microohm_cm": 50, "current_weighted_mean_free_path_300K_nm": 8.0, "drude_lifetime_300K_fs": 12, "electronic_thermal_conductivity_by_wiedemann_franz_300K_W_per_m_K": 25, "plasma_energy_eV": 3.7, "plasma_energy_by_axis_eV": {"a": 3.7, "b": 3.6, "c": 3.8}, "root_mean_square_fermi_speed_1e6_m_per_s": 0.58, "states_of_both_spins_at_fermi_level_per_eV_per_atom": 0.39, "electron_phonon_coupling_lambda": 0.33, "transport_electron_phonon_coupling": 0.33, "phonon_energy_below_which_half_of_the_transport_coupling_lies_meV": 8.9, "phonon_energy_below_which_half_of_the_resistivity_at_77K_lies_meV": 8.3}, "ground_state": {"method": "r²SCAN", "program": "dft", "energy_above_hull_meV_per_atom": 3, "magnetic_order": "none"}, "notes_on_the_results": {"notes": ["The values aren't for the structure given, but for the one to which it relaxes again in PBEsol without spin–orbit coupling, where its volume is 5.1% smaller and its cell's proportions change by 4%.", "In μΩ cm, the resistivity is 1207 times the transport coupling, λ_tr, over the square of the plasma energy in eV, times 0.99 for how fully 300 K excites the phonons, and times 1.00 for the rest: the current favours the states that scatter least, and the bands change within kT of the Fermi level. The rise with temperature and the value at 77 K are by Ziman's formula, which at 77 K lay 10 to 80% above the full Boltzmann equation in our tests.", "The wire is a square one along c, the best of three directions at right angles, whose walls scatter every electron diffusely. Wires in other directions may differ: in our two tests on cubic metals, they gave up to 7% more in NiAl, and about twice as much in ReO₃."]}, "run_times": {"this_property": ["PBEsol single point, 2 runs (8 atoms): 7 s (48 k-points) and 35 s (480 k-points) on 4 vCPUs (Intel Xeon).", "PBEsol relaxation (8 atoms, 192 k-points, 6 steps): 40 s on 4 vCPUs (Intel Xeon).", "PBEsol relaxation (8 atoms, 480 k-points, 5 steps): 29 s on 16 vCPUs (Intel Xeon).", "PBEsol+SOC DFPT electron–phonon coupling with its ground state, Boltzmann resistivity and Eliashberg equations (8 atoms, 162 k-points, 6-point q-mesh, 3,072-point fine k- and q-mesh): 3.0 h on 60 vCPUs (Intel Xeon).", "Together these used 181 vCPU-hours."]}}